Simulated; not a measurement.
{"formula": "PuS2", "space_group": "P4/nmm", "property": "orbital make-up of the electronic states", "method": {"name": "r²SCAN, with Löwdin's projections of the states", "program": "our DFT code", "known_error": "In our tests on 61 crystals, our DFT code and VASP agreed within 0.05 eV on a centre and 1 point on a share nine times in ten, but another choice of orbitals often changes a share by 10 to 60% of itself, and typically moves a centre by 0.1 eV, or by 0.3 for an early metal's d and 0.7 for a metal's p."}, "notes": ["Our DFT code projects the states on free atoms' orbitals, made orthogonal by Löwdin's method, and our own script averages over energy, so counts and shares are approximate.", "A shell's centre is the mean energy of the middle 80% of its filled states, over all its element's atoms, and its marks are the means around their 10% and 90% points. Its count includes its share of the bonds, so a formally empty shell has one too.", "Energies are from the Fermi level, and states are counted down to −12 eV, or −17 for Pu 6d and S 3p. A shell may have gaps between its marks, so its centre is a mean and needn't be a level. Weight in a distant band can pull a mark far out, and the centre too.", "In reality the 5f states of Pu are much changed by spin–orbit coupling and by correlation, which are left out, so their figures are only a rough guide.", "Densities of states are of both spins, and are converged to about 5%, except beside narrow peaks and in dips. Those at the Fermi level are averaged over about 0.1 eV, so beside a steep edge they take in its tail.", "The rest of the states lies in shells that aren't named, such as most elements' outer s, or in no orbital, as between the atoms. Most metals' empty p shells aren't projected on, so their neighbours' counts and shares take in part of that weight.", "The d shell of Pu is wide enough to take in part of the neighbours' states, so its weight in the filled states and at the Fermi level can be too high.", "The remaining notes are on the crystal's structure and ground state.", "A real form can lie above another if it is made at high pressure or temperature. DFT can also misrank two forms, as r²SCAN puts rutile above anatase, and hcp Co above bcc.", "A partly filled 5f shell has several states in r²SCAN, and a calculation can end in one that is up to 0.1 eV per atom above the lowest, with another gap and another ranking of the magnetic orders.", "r²SCAN puts the filled 5f levels of plutonium too high and the empty ones too low, which can close a gap.", "r²SCAN can give a metal moments that are too large, or that the real one lacks, and can choose the wrong order."], "caution": "The crystal's structure or ground state is in some doubt; see the notes after the results.", "structure": {"origin_choice": 2, "cell": {"a": 3.966, "c": 7.858}, "sites": [["Pu", "2c", 0.25, 0.25, 0.2698], ["S", "2a", 0.75, 0.25, 0], ["S", "2c", 0.25, 0.25, 0.6396]], "relaxed_in": "r²SCAN", "starting_structure": "a calculated one from the Materials Project"}, "values": {"filled_shells": {"Pu 6d": {"electrons_per_atom": 2.1, "centre_eV": null, "lower_mark_eV": null, "upper_mark_eV": -2.2}, "Pu 5f": {"electrons_per_atom": 5.2, "centre_eV": -1.32, "lower_mark_eV": -2.7, "upper_mark_eV": -0.6}, "S 3p": {"electrons_per_atom": 4.3, "centre_eV": -3.48, "lower_mark_eV": -5.4, "upper_mark_eV": -1.5}}, "states_at_the_fermi_level_per_eV_per_atom": 0.34, "mean_states_per_eV_per_atom_in_ranges_from_the_fermi_level": {"−1.5 to 0 eV": 1.03, "−0.3 to 0 eV": 0.39, "0 to 0.3 eV": 0.85, "0 to 1.5 eV": 0.67}, "shares_at_the_fermi_level_percent": {"Pu 5f": 52, "S 3p": 41, "Pu 6d": 3, "the rest": 4}, "states_at_the_fermi_level_per_eV_per_atom_of_its_element": {"Pu 6d": 0.028, "Pu 5f": 0.53, "S 3p": 0.21}}, "ground_state": {"method": "r²SCAN", "program": "our DFT code", "energy_above_hull_meV_per_atom": 66, "magnetic_order": "antiferromagnetic", "kind_of_order_is_decided_in_this_method": false}, "notes_on_the_results": {"notes": ["Part of Pu 6d lies far down, among the s bands, which pull its lower mark down to −13.2 eV, and can pull its centre too, which comes out at −5.80 eV, so neither is given as a value.", "Within 1.5 eV of the Fermi level the density of states, per eV and atom and averaged over about 0.1 eV, is highest (1.82) at −1.15 eV. It stays above half of that from −1.68 to −0.63 eV, which reaches beyond those 1.5 eV. Within 1.5 eV of the Fermi level it is lowest (0.16) at the upper end of that range.", "The remaining notes are on the crystal's structure and ground state.", "Another structure of this formula, one from Alexandria in space group Pbcm, lies 53 meV per atom below the crystal.", "The ground state's moments on plutonium are the spins alone, without the orbital moments that spin–orbit coupling brings. The real moments on plutonium, and their order, may be quite different, or they may vanish.", "The magnetic order is undecided, since the lowest states are too close to rank with confidence."]}, "run_times": {"this_property": ["Our DFT code, r²SCAN single point with density of states (12 atoms, 243 k-points, 1,445-point k-mesh for the density of states, spin-polarised): 23 s on 16 vCPUs (AMD EPYC)."]}}